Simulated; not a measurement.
{"formula": "Ca3Mg2Pd4", "space_group": "C2/m", "property": "plasma frequency and Fermi velocity", "method": {"name": "r²SCAN", "program": "The DFT code and BoltzTraP2 26.3.1", "known_error": "In our tests on 28 metals, its plasma frequencies missed the measured ones by 13% in the median and were mostly too high, most of all in the magnets Fe and FeSn, at 1.7 and 2.6 times the measured."}, "notes": ["BoltzTraP2 interpolated the bands from 6493 irreducible k-points. The sums over the Fermi surface are at 300 K, without spin–orbit coupling. The plasma frequency is Drude's, unscreened. All electrons are taken to have one mean free path λ, which isn't calculated. Correlations that make electrons heavier are left out."], "structure": {"cell": {"a": 10.393, "b": 4.392, "c": 8.818, "beta": 97.94}, "sites": [["Ca", "2a", 0, 0, 0], ["Ca", "4i", 0.3749, 0, 0.6145], ["Mg", "4i", 0.3213, 0, 0.2148], ["Pd", "4i", 0.0881, 0, 0.631], ["Pd", "4i", 0.2771, 0, 0.9093]], "relaxed_in": "r²SCAN", "starting_structure": "a calculated one from the Alexandria database"}, "values": {"plasma_frequency_eV": 4.64, "rms_fermi_velocity_1e5_m_per_s": 6.57, "resistivity_times_mean_free_path_1e-16_ohm_m2": 15.9, "lowest_plasma_frequency_eV": 3.88, "highest_plasma_frequency_eV": 4.99, "resistivity_times_mean_free_path_along_best_axis_1e-16_ohm_m2": 13.4, "resistivity_times_mean_free_path_along_worst_axis_1e-16_ohm_m2": 23.7}, "ground_state": {"method": "r²SCAN", "program": "dft", "energy_above_hull_meV_per_atom": 44, "magnetic_order": "none"}, "notes_on_the_results": {"notes": ["The plasma frequency is 4.99 eV at 8° from [101], 4.97 along b and 3.88 along [10−1], with a root mean square of 4.64. On their own k-mesh, these sums have 0.42 states per eV and atom at the Fermi level.", "The resistivity times λ is 13.4 × 10⁻¹⁶ Ω m² at 12° from [101], 14.0 along b and 23.7 at 2° from [10−1], with a harmonic mean of 15.9."]}, "run_times": {"this_property": ["r²SCAN single point with band energies, 14 runs (9 atoms, 243 k-points): from 10 s (bands at 320 k-points) to 37 s (bands at 1,299 k-points) on 16 vCPUs (AMD EPYC), summing to 4.6 min.", "BoltzTraP2, band interpolation and Boltzmann transport, 4 runs (9 atoms, 6 bands): from 6 s (124 irreducible k-points) to 28 s (2,101 irreducible k-points) on 4 vCPUs (AMD EPYC), summing to 51 s.", "BoltzTraP2, band interpolation and Boltzmann transport (9 atoms, 6 bands, 6,493 irreducible k-points): 2.0 min on 32 vCPUs (AMD EPYC).", "Together these used 2.4 vCPU-hours."]}}